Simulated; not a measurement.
{"formula": "MgPtAuZn", "space_group": "F-43m", "property": "relaxed structure and formation energy", "method": {"name": "r²SCAN", "program": "our DFT code", "known_error": "On alloys and other crystals with few anions or none in our tests, it missed measured formation enthalpies by 0.05 eV per atom and volumes by 1.5% on average. Its competing phases and elements may have used any of our builds. Put on one zero, their energies agreed within 0.13 meV per atom in nine of ten, but about one magnetic run in fifty ended in another state."}, "notes": ["A learned potential took the relaxation's first steps, and DFT finished it. No distortion of lower symmetry was looked for, except any that an order of spins or orbitals brings, so the crystal may be unstable against one.", "The values with spin–orbit coupling rest on a further run, with no atom moved. All the others leave it out. In our tests on six compounds, our DFT code and VASP differed by 0.01 eV per atom on average in the coupling's effect on the formation energy.", "The hull is built from a list of measured and predicted phases of these elements, in the same method. Most of those were relaxed by a learned potential and then loosely by DFT, which in a few left the potential's cell as it was.", "In our tests the cohesive energies of 22 transition metals missed by 0.4 eV per atom on average, and a compound carries its elements' errors in proportion.", "The states at the Fermi level are averaged over about 0.1 eV.", "The formation energy is relative to hcp Mg, fcc Pt, fcc Au and hcp Zn.", "Our list of phases has no other structure of this formula, so none was compared."], "values": {"formation_energy_eV_per_atom": -0.565, "energy_above_hull_meV_per_atom": 56, "cohesive_energy_eV_per_atom": 3.64, "band_gap_eV": 0.0, "states_at_fermi_level_per_eV_per_atom": 0.29, "unenhanced_sommerfeld_coefficient_mJ_per_K2_per_mol_of_atoms": 0.69, "density_g_per_cm3": 12.87, "volume_Å3_per_atom": 15.54, "magnetic_order": "none", "formation_energy_with_spin_orbit_eV_per_atom": -0.546, "band_gap_with_spin_orbit_eV": 0.0, "states_at_fermi_level_with_spin_orbit_per_eV_per_atom": 0.3, "dimensions_of_bonding": 3, "is_polar": false, "nearest_neighbours_Å": {"Mg–Au": 2.72, "Mg–Pt": 2.72, "Pt–Zn": 2.72}, "neighbours": {"Mg": "4 Pt at 2.72 Å, 4 Au at 2.72 Å and 6 Zn at 3.14 Å", "Pt": "4 Zn at 2.72 Å, 4 Mg at 2.72 Å and 6 Au at 3.14 Å", "Au": "4 Mg at 2.72 Å, 4 Zn at 2.72 Å and 6 Pt at 3.14 Å", "Zn": "4 Pt at 2.72 Å, 4 Au at 2.72 Å and 6 Mg at 3.14 Å"}, "lowest_mixture_of_other_formulas": [{"formula": "MgAu", "space_group": "Pm-3m", "share_of_atoms": 0.5, "formation_energy_eV_per_atom": -0.61, "structure_is_from": "the Materials Project"}, {"formula": "PtZn", "space_group": "P4/mmm", "share_of_atoms": 0.5, "formation_energy_eV_per_atom": -0.632, "structure_is_from": "the Materials Project"}], "energy_above_that_mixture_meV_per_atom": 56}, "structure": {"cell": {"a": 6.289}, "sites": [["Mg", "4a", 0, 0, 0], ["Pt", "4c", 0.25, 0.25, 0.25], ["Au", "4d", 0.75, 0.75, 0.75], ["Zn", "4b", 0.5, 0.5, 0.5]], "relaxed_in": "r²SCAN", "before_relaxation": {"source": "a calculated one from the Alexandria database", "space_group": "F-43m", "cell": {"a": 6.361}, "sites": [["Mg", "4a", 0, 0, 0], ["Pt", "4c", 0.25, 0.25, 0.25], ["Au", "4d", 0.75, 0.75, 0.75], ["Zn", "4b", 0.5, 0.5, 0.5]]}}, "notes_on_the_results": {"notes": ["No lower state came from starting with parallel spins."]}, "run_times": {"relaxation_and_ground_state": ["The learned potential PET-MAD, first guess at the structure, which DFT may not use (4 atoms): 10 s on 4 vCPUs (Intel Xeon).", "Our DFT code, r²SCAN single point, 4 runs (4 atoms): from 5 s (8×8×8 k-mesh, light settings) to 19 s (5×5×5 k-mesh, spin-polarised) on 4 vCPUs (Intel Xeon), summing to 42 s.", "Our DFT code, r²SCAN relaxation, 2 runs (4 atoms): 8 s (9×9×9 k-mesh, 5 steps) and 18 s (15×15×15 k-mesh, 4 steps) on 4 vCPUs.", "Our DFT code, r²SCAN single point with band energies (4 atoms, 9×9×9 k-mesh, bands at 132 k-points): 20 s on 4 vCPUs (Intel Xeon).", "Our DFT code, r²SCAN single point with density of states (4 atoms, 13×13×13 k-mesh): 12 s on 4 vCPUs (Intel Xeon).", "Our DFT code, r²SCAN+SOC single point with density of states (4 atoms, 13×13×13 k-mesh): 8 s on 16 vCPUs (AMD EPYC).", "Together these used 9.5 vCPU-minutes."]}}